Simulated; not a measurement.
{"formula": "AgMnF5", "space_group": "P-1", "property": "plasma frequency and Fermi velocity", "method": {"name": "r²SCAN+U (U = 1.7 eV on Mn)", "program": "The DFT code and BoltzTraP2 26.3.1", "known_error": "In our tests on 28 metals, its plasma frequencies missed the measured ones by 13% in the median and were mostly too high, most of all in the magnets Fe and FeSn, at 1.7 and 2.6 times the measured."}, "notes": ["BoltzTraP2 interpolated the bands from 1590 irreducible k-points. The sums over the Fermi surface are at 300 K, without spin–orbit coupling. The plasma frequency is Drude's, unscreened. All electrons are taken to have one mean free path λ, which isn't calculated. Correlations that make electrons heavier are left out.", "These figures depend on the U, and this method can leave a real Mott insulator metallic.", "These are the figures of the magnetic order that is given, and can change much with that order.", "The remaining notes are on the crystal's structure and ground state.", "r²SCAN+U can choose the wrong magnetic order, or give one to a crystal that really has none."], "caution": "Some of these results are doubtful; see the notes after them.", "structure": {"cell": {"a": 5.319, "b": 5.44, "c": 7.556, "alpha": 97.35, "beta": 107.88, "gamma": 107.09}, "sites": [["Ag", "2i", 0.2445, 0.4941, 0.7475], ["Mn", "1a", 0, 0, 0], ["Mn", "1f", 0.5, 0, 0.5], ["F", "2i", 0.1786, 0.8254, 0.889], ["F", "2i", 0.2287, -0.003, 0.2388], ["F", "2i", 0.2548, 0.3175, 0.011], ["F", "2i", 0.2568, 0.671, 0.4911], ["F", "2i", 0.3149, 0.158, 0.6196]], "relaxed_in": "r²SCAN+U (U = 1.7 eV on Mn)", "starting_structure": "a calculated one from the Alexandria database"}, "values": {"plasma_frequency_eV": 1.28, "rms_fermi_velocity_1e5_m_per_s": 2.08, "resistivity_times_mean_free_path_1e-16_ohm_m2": 65.8, "lowest_plasma_frequency_eV": 0.63, "highest_plasma_frequency_eV": 1.96, "resistivity_times_mean_free_path_along_best_axis_1e-16_ohm_m2": 30.0, "resistivity_times_mean_free_path_along_worst_axis_1e-16_ohm_m2": 209, "spin_polarisation_of_current_percent": 100}, "ground_state": {"method": "r²SCAN+U", "program": "dft", "energy_above_hull_meV_per_atom": 1, "magnetic_order": "ferrimagnetic"}, "notes_on_the_results": {"notes": ["The plasma frequency is 1.96 eV at 12° from [1−1−1], 0.84 at 16° from [01−1] and 0.63 at 22° from [110], with a root mean square of 1.28.", "The resistivity times λ is 30.0 × 10⁻¹⁶ Ω m² at 10° from [1−1−1], 134 at 10° from [01−1] and 209 at 19° from the normal to the bc plane, with a harmonic mean of 65.8.", "The mean plasma frequency is 1.28 eV for the majority spin and 0.00 eV for the minority spin, which add in squares. In these sums the two spins have 0.20 and 0.00 states per eV and atom. With one relaxation time, the current's spin polarisation is 100%, in favour of the majority spin.", "In this method it has few carriers, whose number rests on a slight overlap of the bands, so these figures are only rough.", "The remaining notes are on the crystal's structure and ground state.", "The crystal comes out as a metal with its U, which suits insulators: a U favours moments, and an order of charges or orbitals that would open a gap can be missed."]}, "run_times": {"this_property": ["r²SCAN+U single point with band energies, 8 runs (14 atoms, 540 k-points, spin-polarised): from 46 s (bands at 313 k-points) to 68 s (bands at 218 k-points) on 16 vCPUs (AMD EPYC), summing to 8.0 min.", "BoltzTraP2, band interpolation and Boltzmann transport, 3 runs (14 atoms, 3 bands): from 3 s (218 irreducible k-points) to 10 s (1,590 irreducible k-points) on 4 vCPUs (Intel Xeon), summing to 17 s.", "Together these used 2.1 vCPU-hours."]}}